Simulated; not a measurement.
{"formula": "FeVSe2", "space_group": "P-4m2", "property": "magnetic moments under pressure", "method": {"name": "r²SCAN+rVV10, from cells of slightly less and more volume with the shape and atoms relaxed, at 0 K", "program": "dft", "known_error": "In our tests of r²SCAN on three strongly magnetic metals, the net moment's fall with pressure was within 12% of the measured one in two of them, but three times too small in YFe₂, and in 29 crystals whose d ln m/d ln V was 1 or more, another meta-GGA found no magnetic order in half, and typically differed by a factor of two in the rest."}, "notes": ["Its molecules, chains or layers are only weakly bound to one another, so the modulus, and any slope per GPa, is rough.", "The remaining notes are on the crystal's structure and ground state.", "Without a U, r²SCAN+rVV10 can turn an insulating sulfide or selenide with moments into a metal, as r²SCAN did GaV₄S₈ in our tests, though most such metals had no gap in HSE06 either.", "r²SCAN+rVV10 can give a metal moments that are too large, or that the real one lacks, and can choose the wrong order.", "r²SCAN puts the magnetic metals Cr, Fe and Co too low in energy beside many of their compounds, so this crystal's energy above the hull may be too high."], "caution": "The crystal's structure or ground state is in some doubt; see the notes after the results.", "structure": {"cell": {"a": 3.73, "c": 5.943}, "sites": [["Fe", "1a", 0, 0, 0], ["V", "1b", 0.5, 0.5, 0], ["Se", "2g", 0, 0.5, 0.2695]], "relaxed_in": "r²SCAN+rVV10", "starting_structure": "a calculated one from the Alexandria database"}, "values": {"log_moment_slope_with_log_volume": 0.48, "hydrostatic_bulk_modulus_GPa": 26.3}, "ground_state": {"method": "r²SCAN+rVV10", "program": "dft", "energy_above_hull_meV_per_atom": 126, "magnetic_order": "ferrimagnetic", "kind_of_order_is_decided_in_this_method": false}, "notes_on_the_results": {"notes": ["With 2% less and more volume (steps of 0.02 in ln V), and the shape and atoms relaxed, in the same magnetic order, the pressure changes by +0.58 and −0.47 GPa, which is a bulk modulus of 26.3 GPa. Each 1% of volume changes a by 0.17% and c by 0.67%.", "The integral of the spin density's size, which is 1.30 μB per atom, changes by −0.97% when squeezed and by +0.95% when stretched, so d ln m/d ln V is 0.48. The net moment doesn't change.", "The remaining notes are on the crystal's structure and ground state.", "The magnetic order is undecided, since the lowest states are too close to rank with confidence."]}, "run_times": {"this_property": ["r²SCAN+rVV10 relaxation in a fixed cell, 5 runs (4 atoms, 2,592 k-points, spin-polarised): from 19 s (1 step) to 54 s (3 steps) on 16 vCPUs (AMD EPYC), summing to 2.8 min."]}}